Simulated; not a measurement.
{"formula": "CuFeCr4Se8", "space_group": "F-43m", "property": "lattice thermal conductivity", "of": {"temperature_K": 600}, "method": {"name": "the phonons' Boltzmann equation with three-phonon, four-phonon and isotope scattering but none by electrons or spins, and wave-like tunnelling between branches, on forces from r²SCAN", "program": "The DFT code, phono3py 4.13 and FourPhonon 1.3, with our own scripts for the force constants", "known_error": "In our test of r²SCAN near 300 K on 44 crystals that are bonded in three dimensions, it lay typically 13% above single crystals' measured values and 50% above polycrystals', and one in ten was off by a factor of 2. None of those was a metal or a magnet, or held hydrogen."}, "notes": ["The crystal is taken as perfectly ordered, and any mixing of its elements on one kind of site, as in a solid solution, would usually lower the conductivity, and greatly if their masses differ widely.", "The conductivity is a mean over directions, for the perfect lattice as it is at 0 K, whether or not that survives to this temperature.", "The force constants were fitted to the forces in 56 randomly displaced supercells, without the long-range forces of Born charges, which need a gap.", "The forces are those of the ferrimagnetic state that was calculated, at 0 K. Heat that the spins carry is left out, and so is their scattering of phonons. That scattering would lower the lattice's part, above all where the spins are disordered.", "In r²SCAN the crystal has no gap, or one of under 0.1 eV. Heat that electrons carry, which is most of a good metal's, is left out, and so is their scattering of phonons. In our test, InAs, InSb and black phosphorus, whose calculated gaps are under 0.1 eV, came within 13% of their measured conductivities. Cu, TiC and θ-TaN came within 15% of the lattice's part in published calculations that have that scattering, but W was 4 times as high. Al was about 2 to 3.5 times as high as published even without it. TiN, HfN, TaC and NbC, which were checked for their high values, were 4 to 9 times as high as published lattice parts.", "The strongest bonds set the cubic forces' share, which says little of a loosely held atom.", "The carriers' medians are weighted by the heat that each mode carries, and that of the free path needn't be the product of the other two. These medians follow whichever modes still carry the heat, so more scattering can raise them.", "Branches are counted from the lowest at each wavevector.", "The phonons' mesh has 729 wavevectors, and a listed mode's share of the heat is that of all its equivalent wavevectors together. The modes nearest Γ also stand for the longer waves that the mesh misses, so their shares, and those of the lowest frequencies, depend on the mesh.", "Tunnelling between branches is in the conductivity, and is left out of the shares of the heat and of the medians.", "An element's sites are numbered in the order in which the structure lists them.", "The heat capacity and the diffusivity too are the vibrations' alone.", "The supercells' electrons are smeared by 0.2 eV, which weakens any anomaly that comes from the Fermi surface.", "Wavevectors q are in the reciprocal axes of the conventional cell.", "The remaining notes are on the crystal's structure and ground state.", "r²SCAN's large moments can open a gap in a chalcogenide or pnictide of Fe, Co or Ni that is really a metal, as FeSe is, though a real gap may also be over twice as wide.", "r²SCAN can choose the wrong magnetic order, or give one to a crystal that really has none."], "structure": {"cell": {"a": 10.448}, "sites": [["Cu", "4a", 0, 0, 0], ["Fe", "4c", 0.25, 0.25, 0.25], ["Cr", "16e", 0.6271, 0.6271, 0.6271], ["Se", "16e", 0.3826, 0.3826, 0.3826], ["Se", "16e", 0.8671, 0.8671, 0.8671]], "relaxed_in": "r²SCAN", "starting_structure": "a calculated one from the Materials Project"}, "values": {"conductivity_W_per_m_K": 4.8, "isotopically_pure_conductivity_W_per_m_K": 4.8, "conductivity_in_100_nm_grains_W_per_m_K": 2.9, "frequency_below_which_heat_is_carried_in_100_nm_grains_cm-1": {"50%": 55, "90%": 114}, "percent_of_heat_by_the_lowest_three_branches_in_100_nm_grains": 80, "lattice_thermal_diffusivity_mm2_per_s": 2.4, "isochoric_heat_capacity_MJ_per_m3_K": 2.0, "heat_carriers": {"median_free_path_nm": 69, "median_speed_km_per_s": 2.4, "median_lifetime_ps": 16, "percent_of_heat_capacity_that_carries_half_the_heat": 0.75}, "frequency_below_which_heat_is_carried_cm-1": {"50%": 46, "90%": 91}, "percent_of_heat_by_frequency_cm-1": {"0 to 20": 17, "20 to 40": 26, "40 to 60": 27, "60 to 80": 17, "80 to 100": 5, "100 to 120": 3, "over 120": 5}, "percent_of_heat_by_branch": {"1": 29, "2": 35, "3": 24, "4": 2, "5": 1, "6": 1, "7 to 42": 8}, "modes_that_carry_the_most_heat": [{"branch": 3, "at": "q = (1/9, 1/9, 1/9)", "equivalent_wavevectors": 8, "frequency_cm-1": 29, "speed_km_per_s": 4.7, "lifetime_ps": 45, "percent_of_heat": 6.5}, {"branch": 1, "at": "q = (2/9, 0, 0)", "equivalent_wavevectors": 6, "frequency_cm-1": 18, "speed_km_per_s": 2.5, "lifetime_ps": 150, "percent_of_heat": 4.4}, {"branch": 2, "at": "q = (2/9, 0, 0)", "equivalent_wavevectors": 6, "frequency_cm-1": 18, "speed_km_per_s": 2.5, "lifetime_ps": 150, "percent_of_heat": 4.4}, {"branch": 1, "at": "q = (1/9, 1/9, 1/9)", "equivalent_wavevectors": 8, "frequency_cm-1": 15, "speed_km_per_s": 2.4, "lifetime_ps": 120, "percent_of_heat": 4.3}, {"branch": 2, "at": "q = (1/9, 1/9, 1/9)", "equivalent_wavevectors": 8, "frequency_cm-1": 15, "speed_km_per_s": 2.4, "lifetime_ps": 120, "percent_of_heat": 4.3}, {"branch": 3, "at": "q = (1/3, 1/9, 1/9)", "equivalent_wavevectors": 24, "frequency_cm-1": 54, "speed_km_per_s": 4.3, "lifetime_ps": 16, "percent_of_heat": 4.1}, {"branch": 2, "at": "q = (1/3, 1/9, 1/9)", "equivalent_wavevectors": 24, "frequency_cm-1": 29, "speed_km_per_s": 2.4, "lifetime_ps": 52, "percent_of_heat": 4.0}, {"branch": 1, "at": "q = (1/3, 1/9, 1/9)", "equivalent_wavevectors": 24, "frequency_cm-1": 29, "speed_km_per_s": 2.5, "lifetime_ps": 34, "percent_of_heat": 2.9}], "heat_capacity_weighted_anharmonic_linewidth_percent_of_frequency": 1.8, "cubic_forces_at_classical_thermal_displacements_percent_of_harmonic": 26, "four_phonon_percent_of_heat_carrying_phonons_scattering": 11, "tunnelling_percent_of_conductivity": 5}, "ground_state": {"method": "r²SCAN", "program": "dft", "energy_above_hull_meV_per_atom": 0, "magnetic_order": "ferrimagnetic"}, "notes_on_the_results": {"notes": ["The conductivity would be 12% higher without four-phonon scattering, and unchanged in the relaxation-time approximation.", "Our own correction for the longest sound waves, which phono3py's mesh samples poorly, gives 12% of the conductivity.", "The grains' walls are taken to scatter every phonon. The conductivity in grains includes 0.24 W/(m K) of tunnelling, which was calculated again with the walls' scattering added to the modes' widths.", "Tunnelling isn't calculated again for the mean values without four-phonon scattering and with one isotope of each element, but is held at 0.24 W/(m K).", "By the fitted force constants, the lowest optical mode at Γ is 97 cm⁻¹, with 74% of its kinetic energy on Se (38% on Se1 and 35% on Se2) and 26% on Cr; and the lowest mode of the waves that double the cell, at L, is 54 cm⁻¹, moving the atoms mostly across the wavevector, with 68% of its kinetic energy on Se (36% on Se2 and 32% on Se1) and 23% on Cr. A mode can be low because its atoms are heavy, so these shares needn't show which atom is held most loosely.", "A separate calculation of its harmonic spectrum, by frozen waves, found no imaginary mode at its own wavevectors."]}, "run_times": {"this_property": ["Drawing of randomly displaced supercells: 1 s on 4 vCPUs (AMD EPYC).", "r²SCAN single point, 60 runs (spin-polarised): from 62 s (42 atoms, 32 k-points) to 8.7 min (70 atoms, 45 k-points) on 16 vCPUs (AMD EPYC), summing to 2.7 h.", "phono3py and FourPhonon, phonon Boltzmann transport with three-phonon scattering and randomly sampled four-phonon processes, after a fit of force constants to given forces (14 atoms, 729 three-phonon q-points): 94 s on 16 vCPUs (AMD EPYC).", "Together these used 44 vCPU-hours."]}}